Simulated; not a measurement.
{"formula": "SrHfO3", "space_group": "P4/mbm", "property": "Seebeck coefficient against doping and temperature", "of": {"carriers": "holes"}, "method": {"name": "Boltzmann equation at a constant relaxation time, on r²SCAN's bands with spin–orbit coupling", "program": "The DFT code and BoltzTraP2 26.3.1", "known_error": "In our only tests with gaps over 1 eV in r²SCAN, on three oxides and TiCoSb, whose gaps reach 2.2 eV, it fell short of all 14 measured coefficients, typically by a third."}, "notes": ["BoltzTraP2 interpolated the bands from 125 k-points that symmetry leaves distinct, and misses further points near the edges by about 2 meV.", "Each mass is that of one parabolic band with as many holes and the same conductivity or Seebeck coefficient.", "The values without an axis are for grains of all orientations side by side.", "While one sign of carrier conducts, the coefficient depends on how the relaxation time changes with energy, and not on its length. The second set of values has scattering in proportion to the density of states, which in doped crystals missed measurements by more, nearly always falling short, and sometimes had the wrong sign.", "Doping only moves the Fermi level in the static crystal's bands, which is crude at 10²¹ per cm³. Phonon drag and polarons are left out, and whether the crystal can be so doped or so heated isn't calculated.", "The remaining notes are on the crystal's structure and ground state.", "The gap in r²SCAN is typically 20 to 30% too narrow, by our tests."], "caution": "Some of these results are doubtful; see the notes after them.", "values": {"net_doping_per_cm3": [1e+18, 1e+19, 1e+20, 1e+21], "seebeck_coefficient_microvolt_per_K": {"300 K": [662, 465, 273, 120], "600 K": [782, 584, 387, 206], "900 K": [849, 651, 453, 262]}, "seebeck_coefficient_with_scattering_by_density_of_states_microvolt_per_K": {"300 K": [575, 378, 193, 51], "600 K": [687, 489, 293, 117], "900 K": [758, 560, 362, 176]}, "seebeck_coefficient_by_axis_microvolt_per_K": {"a": {"300 K": [686, 488, 297, 140], "600 K": [805, 607, 410, 224], "900 K": [865, 666, 469, 275]}, "c": {"300 K": [644, 447, 254, 98], "600 K": [755, 557, 361, 182], "900 K": [827, 628, 431, 243]}}, "conductivity_over_relaxation_time_1e18_per_ohm_m_s": {"300 K": [0.016, 0.16, 1.6, 14], "600 K": [0.013, 0.13, 1.3, 12], "900 K": [0.011, 0.11, 1.1, 10]}, "conductivity_over_relaxation_time_by_axis_1e18_per_ohm_m_s": {"a": {"300 K": [0.01, 0.1, 1.0, 11], "600 K": [0.01, 0.1, 1.0, 10], "900 K": [0.0094, 0.093, 0.93, 9.1]}, "c": {"300 K": [0.027, 0.27, 2.6, 20], "600 K": [0.018, 0.18, 1.8, 15], "900 K": [0.013, 0.13, 1.3, 12]}}, "fermi_level_below_the_valence_band_top_eV": {"300 K": [-0.13, -0.07, 0.0, 0.09], "600 K": [-0.33, -0.21, -0.09, 0.05], "900 K": [-0.56, -0.38, -0.2, -0.01]}, "conductivity_mass_in_electron_masses": {"300 K": [1.8, 1.8, 1.8, 2.0], "600 K": [2.2, 2.2, 2.2, 2.4], "900 K": [2.6, 2.6, 2.7, 2.8]}, "seebeck_mass_in_electron_masses": {"300 K": [3.7, 3.7, 3.8, 4.5], "600 K": [4.7, 4.7, 4.7, 5.1], "900 K": [5.2, 5.2, 5.3, 5.4]}, "highest_power_factor_over_relaxation_time_1e10_W_per_m_K2_s": {"300 K": 20, "600 K": 51, "900 K": 70}, "doping_at_that_power_factor_per_cm3": {"300 K": 1e+21, "600 K": 1e+21, "900 K": 1e+21}, "seebeck_coefficient_at_that_power_factor_microvolt_per_K": {"300 K": 120, "600 K": 206, "900 K": 262}, "gap_of_these_bands_eV": 4.22}, "structure": {"cell": {"a": 5.748, "c": 4.152}, "sites": [["Sr", "2c", 0, 0.5, 0.5], ["Hf", "2a", 0, 0, 0], ["O", "2b", 0, 0, 0.5], ["O", "4g", 0.1983, 0.6983, 0]], "relaxed_in": "r²SCAN", "starting_structure": "a calculated one from the Materials Project"}, "ground_state": {"method": "r²SCAN", "program": "dft", "energy_above_hull_meV_per_atom": 13, "magnetic_order": "none"}, "notes_on_the_results": {"notes": ["The bands have a gap of 4.22 eV, against a gap of 4.31 eV without spin–orbit coupling.", "Within 0.3 eV of their top, the valence bands have maxima at Z (one valley, shared by 2 bands), at Γ (one valley, 0.05 eV lower), at Γ (one valley, 0.09 eV lower), at A (one valley, 0.16 eV lower) and further off at other points. Valleys with a barrier of under 15 meV between them count as one.", "The highest power factor is sought among the dopings of 10¹⁷ to 10²¹ per cm³ that give the coefficient the carriers' own sign, and leave the Fermi level within 0.5 eV of the gap. At 300, 600 and 900 K it is still rising at one of those limits.", "The remaining notes are on the crystal's structure and ground state.", "The crystal lies 13 meV per atom above another structure of this formula, one from the Materials Project in space group Pnma."]}, "run_times": {"this_property": ["r²SCAN+SOC single point with band energies, 3 runs (10 atoms, 72 k-points): from 12 s (bands at 42 k-points) to 37 s (bands at 96 k-points) on 16 vCPUs, summing to 64 s.", "BoltzTraP2, band interpolation and Boltzmann transport (10 atoms, 12 bands, 125 irreducible k-points): 6 s on 4 vCPUs (AMD EPYC).", "BoltzTraP2, band interpolation and search for valleys (10 atoms, 12 bands, 125 irreducible k-points): 3 s on 4 vCPUs (AMD EPYC).", "Together these used 18 vCPU-minutes."]}}